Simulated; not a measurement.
{"step": "CH2NC* → CH2* + CN*", "face": "CoSi₂(111)", "about": "Part of a network of reactions for the thermal atomic layer deposition of CoSi2 on itself. The slab was cut from the crystal at rev-vdW-DF2's lattice (a = 5.349 Å), and is 10.7 Å thick, with its lowest 50% of atoms held and Si outermost. In rev-vdW-DF2 it had the lowest surface energy of 18 endings of 9 low-index faces that aren't polar, each in its smallest cell, at chemical potentials midway between those of the film's equilibria with its two neighbouring solids. In rev-vdW-DF2's tests of this slab with Cl, CO and an adatom, a finer k-mesh than the energies' moved an energy of adsorption by up to 0.02 eV (1.6%), a wider cell (where the site was the same) by 0.01 eV (1.2%), and more held layers by 0.09 eV (7.5%), where the percentages are of those energies' mean size.", "method": "Plane-wave PAW DFT in our DFT code. rev-vdW-DF2 made the structures and vibrations, from starts that learned potentials proposed, and r²SCAN+rVV10, optB88-vdW and RPBE are single points on those structures. optB88-vdW is close kin to rev-vdW-DF2, so their agreement shows little, and RPBE has no dispersion, so it binds large fragments too weakly. A star marks what is adsorbed. Each fragment is alone in its cell on a clean face, where a film that grows is crowded and rough. Energies are electronic, with no zero-point energy unless they say so. The slab is Co36Si72, with its lowest 54 atoms held, in a cell of 1.12 nm² by 27.5 Å, with a dipole correction. Its k-mesh is 2×2 shifted for structures and 3×3 shifted for energies, which are extrapolated from a Gaussian smearing of 0.2 eV. Each energy had a search for lower electronic states. rev-vdW-DF2's also tested for a magnet, and the other methods have spin only where it found one. Wavenumbers are with the slab held still, so by the reduced mass the stretch of a bond to one of its atoms is too low, by up to about half where that atom is much the lighter. Reactants and products are each at their lowest found, and apart, from runs that aren't among those timed here. Atoms count as bonded within 1.22 times the sum of their covalent radii plus 0.1 Å, and hollows of different stacking aren't told apart.", "search": "The learned potential PET-MAD began 18 scans and 40 guesses with the bonds half made, and refined the lowest, which it also tried at 24 other places. Another learned potential climbed from 32 copies of the lowest tops. DFT tried 2 of the lowest paths, and a lower one may exist. Moves between sites and conformers are taken to be faster than the step. One calculator jumped between all these structures, which is the likely cause of any warning on its trajectory's energy.", "known_errors": ["Against 15 barriers of small molecules on Ru, Rh, Ir and NiAl, derived from measurements (three are those of functionals that match molecular beams, one of them RPBE), the mean absolute error was 0.41 eV (46% of the mean size) in rev-vdW-DF2, 0.50 (55%) in r²SCAN+rVV10, 0.35 (39%) in optB88-vdW and 0.16 (18%) in RPBE. On average rev-vdW-DF2 put the 7 from the gas 0.56 eV (77%) too low, the 5 splittings on the surface 0.29 eV (31%) too low and the 3 recombinations 0.28 eV (22%) too high. In rev-vdW-DF2, 29 differences between them of over 0.2 eV (0.87 on average) were 58% off, and 86% had the right sign. So rev-vdW-DF2 missed our pass mark (0.2 eV and 25%, with differences under 50% off and 85% right in sign). RPBE met it. Trends between faces are barely tested. No measured case had a halogen, a precursor or a large ligand, or was on Mo or a silicide.", "A random 162 steps were searched again on PET-MAD alone, about three times as hard and from another seed. In rev-vdW-DF2 its top was over 0.1 eV lower (about 14% of a typical barrier) in 24, and that much higher in 11. Only 10 of the lower ones were converged saddles that lead to the products, and those were at most 0.5 eV lower.", "As a test of the program alone, VASP made r²SCAN+rVV10 single points on the same structures for 1099 steps of smaller fragments without spin. Its barriers differed from our DFT code's by a mean 0.004 eV (0.6% of their mean size), and by at most 0.03."], "outcome": "The top is a saddle that was converged on DFT's forces, with a negative curvature along its mode. DFT relaxations from its two sides gave the structures before and after it. Those could stop at 0.05 eV/Å, so either may be a shelf and no true minimum.", "top_above_the_reactants_eV": {"rev-vdW-DF2": 1.06, "r²SCAN+rVV10": 1.06, "optB88-vdW": 1.01, "RPBE": 1.05, "range": "0.05 eV, 5% of their mean size (0.05 eV without RPBE)"}, "reaction_energy_eV": {"rev-vdW-DF2": -0.17, "r²SCAN+rVV10": -0.34, "optB88-vdW": -0.18, "RPBE": -0.12, "range": "0.22 eV, 109% of their mean size (0.17 eV without RPBE)", "signs": "agree"}, "rates": {"about": "By transition-state theory, at kT/h over the highest in free energy of the top and the two sides, with no tunnelling, diffusion or count of equivalent paths. Where two fragments meet, a constant is per site, and is to be multiplied by both coverages. The adsorbate's atoms vibrate harmonically on a rigid slab, with imaginary modes and those under 50 cm⁻¹ raised to that, which understates the entropy of what is loosely bound.", "°C": [200, 300, 400], "forward": {"rev-vdW-DF2_zero_point_change_to_the_top_eV": -0.09, "rev-vdW-DF2_prefactor_over_the_top_at_300_°C_per_s": "2.0e+13", "log10_rate_constant_per_s": {"rev-vdW-DF2": [2.9, 4.8, 6.2], "r²SCAN+rVV10": [2.9, 4.8, 6.1], "optB88-vdW": [3.4, 5.2, 6.5], "RPBE": [3.0, 4.9, 6.2], "range": [0.5, 0.4, 0.4], "range_without_RPBE": [0.5, 0.4, 0.4]}}, "backward": {"rev-vdW-DF2_zero_point_change_to_the_top_eV": -0.02, "rev-vdW-DF2_prefactor_over_the_top_at_300_°C_per_s": "1.2e+13", "log10_rate_constant_per_s": {"rev-vdW-DF2": [0.2, 2.5, 4.1], "r²SCAN+rVV10": [-1.7, 1.0, 2.8], "optB88-vdW": [0.5, 2.8, 4.3], "RPBE": [0.8, 3.0, 4.5], "range": [2.5, 2.0, 1.7], "range_without_RPBE": [2.2, 1.8, 1.5]}}}, "in_rev-vdW-DF2": {"apart": {"CH2NC*": "C to 1 Co and 1 Si; C to 1 Si", "CH2*": "C to 1 Co and 1 Si", "CN*": "C to 1 Co and 1 Si; N to 1 Co and 1 Si"}, "along_the_path": {"before": {"eV_against_the_top_on_the_structures_mesh": -1.06, "parting_N2–C3_Å": 1.45, "bonded": "C to 1 Co and 1 Si; C to 1 Si"}, "top": {"eV_against_the_top_on_the_structures_mesh": 0.0, "parting_N2–C3_Å": 2.11, "bonded": "C to 1 Co and 1 Si; C to 1 Si"}, "after": {"eV_against_the_top_on_the_structures_mesh": -1.21, "parting_N2–C3_Å": 3.99, "bonded": "C to 1 Co and 1 Si (×2)"}}, "at_the_top": {"bonds_to_the_slab_Å": {"C1–Co(s)": [1.95], "C1–Si(s)": [1.97], "C3–Si(s)": [1.83]}, "own_bonds_Å": {"C1–N2": 1.21, "C3–H4": 1.09, "C3–H5": 1.09}, "bader_charge_e": -1.4, "bader_charges_e": {"C1": 0.16, "N2": -1.02, "C3": -0.68, "H4": 0.07, "H5": 0.08}, "work_function_eV": {"clean": 5.15, "with_it": 5.22}, "d_band_centre_of_the_bonded_atoms_when_clean_eV": -1.26, "largest_move_of_a_slab_atom_Å": 0.15, "wavenumbers_cm-1": "436i 119 169 192 295 361 398 615 673 739 859 1334 1763 3021 3121", "structure_Å": "C1 0.00 0.00 1.18; N2 0.65 -0.25 2.17; C3 2.68 0.02 1.67; H4 2.61 1.08 1.93; H5 3.24 -0.58 2.39; Co(s) 0.38 0.60 -0.64; Si(s) -1.57 -0.55 0.13; Si(s) 2.32 -0.53 -0.04"}}, "run_times": ["a search for a fragment's poses with the learned potential PET-MAD (113 atoms): 478 s on 16 vCPUs (AMD EPYC).", "a search for a step's saddles with the learned potential PET-MAD (113 atoms): 709 s on 16 vCPUs (AMD EPYC).", "rev-vdW-DF2 search for a saddle and its ends in our DFT code, with the learned potential PET-MAD choosing the steps (113 atoms): 509 s on 16 vCPUs (AMD EPYC).", "rev-vdW-DF2 relaxation of a slab in our DFT code (108 atoms): 32 s on 16 vCPUs (AMD EPYC).", "rev-vdW-DF2 single point on a slab in our DFT code, with a search for lower electronic states, 3 runs (108 to 113 atoms): 19 to 286 s each on 16 vCPUs (AMD EPYC).", "r²SCAN+rVV10 single point on a slab in our DFT code, with a search for lower electronic states, 2 runs (108 to 113 atoms): 115 to 171 s each on 16 vCPUs (AMD EPYC).", "optB88-vdW single point on a slab in our DFT code, with a search for lower electronic states, 2 runs (108 to 113 atoms): 45 to 62 s each on 16 vCPUs (AMD EPYC).", "RPBE single point on a slab in our DFT code, with a search for lower electronic states, 2 runs (108 to 113 atoms): 34 to 45 s each on 16 vCPUs (AMD EPYC).", "searches for saddles and their ends with a learned potential, and not DFT (113 atoms): 11 s on one shared H100.", "rev-vdW-DF2 force constants of an adsorbate by finite differences in our DFT code (113 atoms): 481 s on 16 vCPUs (AMD EPYC)."]}